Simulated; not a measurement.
{"material": "ZrAs on GaN(000-1)", "family": "contacts to nitride semiconductors", "design": {"semiconductor": "GaN", "face": "(000-1)", "contact": "ZrAs"}, "name": "ZrAs on GaN(000-1)", "semiconductor": "GaN", "semiconductor_face": "(000-1)", "contact": "ZrAs", "contact_structure": "relaxed from COD 9008970", "contact_space_group": "P6_3/mmc", "spin": "none, so any magnetic order is left out", "terminating_element": null, "segregated_element": null, "method": "Periodic cells of alternating semiconductor and contact, each with two interfaces and its own orientation of the contact, which takes the strain. The learned potential PET-MAD chose each cell's endings and arrangement. Our DFT code then relaxed all but the semiconductor's middle in r²SCAN (PAW, 480 eV). A barrier joins r²SCAN's Fermi level to the bulk's HSE06 band edges through the electrostatic potential in that middle, with spin–orbit coupling in the valence edge. It is the named face's, and the interface energy is the mean of that face's and the opposite one's. The interface energy is against the bulk semiconductor and the strained contact, whose strain energy is the learned potential's, at the chemical potentials given, which are in the middle of any range that is left free, and against the pure element for any added atoms. That with no reservoir has each cell at the potentials that favour it least, of those that the two crystals allow. A relaxation has settled once its forces are under 0.12 eV/Å and the next step promises under 0.03 eV, or once they are under 0.35 eV/Å and two steps have gained under 0.03 eV.", "check_against_measurements": {"summary": "This method failed its comparison with measurements on such contacts. Against published electron barriers of 13 contacts on GaN and AlN, it was 1.16 eV off (root mean square), though studies of n-type and p-type layers differ by more than that among themselves. Within one study, the difference between two contacts was 1.00 eV off, which is worse than the 0.42 eV of predicting none. AlGaN₂, BN, most compounds and interface energies are unchecked. That comparison came before the search was made to favour stoichiometric faces, and a rerun of most of its cases was still worse than predicting none. The calculated gaps of GaN and AlN are 3.15 and 5.61 eV, against a measured 3.43 (Liu et al., MRS Proceedings) and 6.02 (Physical Review B 82, 075208, 2010). So these values are this method's, and aren't known to be a real contact's.", "properties": {}}, "notes": ["with one cell, the barrier is that of the arrangement found, and another search could give a different one", "on this polar face the barrier is rough, as the potential's slope in the semiconductor's middle is followed in a straight line to the face", "arsenic's chemical potential is against its layers as r²SCAN relaxed them, which lie much further apart than in grey arsenic", "every interface is clean and at 0 K; the search lets the outer 3 to 4 Å of each crystal mix, which for a reactive metal can take up most or all of the contact, as that may be only 11 Å thick", "the search is short and can miss the lowest arrangement, and the barriers have no image lowering or band bending", "the k-mesh is shifted to leave out the zone's centre, so states at a band's very edge aren't sampled; a negative barrier means that the Fermi level lies in the band, and its size is rough", "VASP supplied the band edges' small steps from the k-mesh to the true extrema, and the spin–orbit shift", "in choosing the cells, any more or less N than a stoichiometric face has was priced at whichever end of the semiconductor's range of chemical potentials favours it least", "the search could add or remove outer atoms, so the element that meets the contact needn't be the one that usually ends this face"], "caution": "Some of these results are doubtful; see the notes after them.", "electron_barrier_eV": -0.04, "hole_barrier_eV": 3.19, "hse06_band_gap_eV": 3.15, "interface_energy_J_per_m2": 0.17, "interface_energy_with_no_reservoir_J_per_m2": 1.68, "values_are": "means over the cells", "cells_without_a_result": 0, "barrier_standard_error_eV": 0.27, "barrier_standard_error_is": "from the 0.27 eV by which such a contact's cells usually scatter", "chemical_potentials_against_the_elements_eV": {"Ga": -0.65, "N": -0.65, "Zr": -1.34, "As": -1.34}, "cells": [{"contact_face": "(0001)", "contact_strains_percent": [-3.9, -3.9], "area_angstrom2": 35.2, "formula": "As12Ga31N35Zr15", "electron_barrier_eV": -0.04, "hole_barrier_eV": 3.19, "interface_energy_J_per_m2": 0.17, "rough_electron_barrier_at_the_opposite_face_eV": 1.47, "k_mesh": [6, 6, 1], "largest_force_eV_per_angstrom": 0.06, "relaxation_settled": true, "thickest_mixed_layer_angstrom": 0.4, "contact_atoms": 27, "contact_atoms_over_3.6_angstrom_from_the_semiconductors": 15, "structure_from_the_learned_potential": {"lattice_angstrom": [[6.377, 0.0, 0.0], [3.188, 5.523, 0.0], [-1.065, -2.7, 36.925]], "species": ["As", "As", "As", "Zr", "Zr", "N", "N", "Zr", "N", "Ga", "Ga", "Ga", "N", "N", "N", "N", "Ga", "Ga", "Ga", "Ga", "Ga", "N", "N", "N", "N", "Ga", "Ga", "Ga", "Ga", "N", "N", "N", "N", "Ga", "Ga", "Ga", "Ga", "N", "N", "N", "N", "Ga", "Ga", "Ga", "Ga", "N", "N", "N", "N", "Ga", "Ga", "Ga", "Ga", "N", "N", "N", "N", "Ga", "Ga", "Ga", "Ga", "N", "N", "N", "N", "Ga", "Ga", "Ga", "N", "N", "N", "N", "Zr", "Zr", "Zr", "As", "As", "As", "Zr", "Zr", "Zr", "As", "As", "As", "Zr", "Zr", "Zr", "As", "As", "As", "Zr", "Zr", "Zr"], "cartesian_positions_angstrom": [[5.347, 0.868, -12.913], [2.129, 2.566, -12.707], [5.305, 4.673, -12.7], [7.562, 4.451, -10.945], [4.387, 2.772, -10.922], [3.187, 4.215, -10.06], [4.657, 0.849, -10.053], [6.862, 0.831, -10.669], [6.383, 3.016, -10.048], [3.173, 3.786, -8.081], [4.743, 0.895, -8.091], [6.374, 3.551, -8.09], [6.389, 0.077, -7.442], [6.385, 5.426, -7.482], [4.723, 2.753, -7.493], [1.646, 2.763, -7.456], [1.682, 0.919, -8.169], [0.005, 0.027, -5.489], [1.611, 2.762, -5.498], [3.189, -0.028, -5.508], [4.764, 2.761, -5.51], [4.769, 0.922, -4.882], [6.373, 3.659, -4.884], [1.61, 0.92, -4.875], [3.191, 3.7, -4.875], [4.783, 0.92, -2.917], [6.377, 3.682, -2.917], [1.594, 0.92, -2.917], [3.188, 3.682, -2.917], [0.0, 0.0, -2.277], [1.594, 2.761, -2.277], [3.188, 0.0, -2.277], [4.783, 2.761, -2.277], [0.0, 0.0, -0.32], [1.594, 2.761, -0.32], [3.188, 0.0, -0.32], [4.783, 2.761, -0.32], [4.783, 0.92, 0.32], [6.377, 3.682, 0.32], [1.594, 0.92, 0.32], [3.188, 3.682, 0.32], [4.783, 0.92, 2.277], [6.377, 3.682, 2.277], [1.594, 0.92, 2.277], [3.188, 3.682, 2.277], [0.0, 0.0, 2.917], [1.594, 2.761, 2.917], [3.188, 0.0, 2.917], [4.783, 2.761, 2.917], [-0.001, 0.01, 4.868], [1.59, 2.76, 4.868], [3.189, 0.003, 4.87], [4.79, 2.762, 4.868], [4.784, 0.926, 5.509], [6.379, 3.682, 5.509], [1.591, 0.922, 5.508], [3.188, 3.684, 5.506], [3.189, 3.685, 7.435], [1.642, 0.89, 7.463], [6.382, 3.744, 7.464], [4.729, 0.899, 7.465], [3.188, 0.003, 8.124], [1.593, 2.755, 8.082], [4.791, 2.769, 8.083], [6.368, 0.009, 8.083], [1.612, 2.752, 9.968], [4.79, 2.787, 9.969], [6.357, -0.004, 9.969], [3.19, 3.685, 10.66], [6.422, 3.528, 10.842], [1.437, 0.968, 10.845], [4.898, 1.039, 10.846], [3.187, 0.005, 11.441], [6.382, 1.844, 12.392], [3.195, 3.683, 12.764], [2.195, 1.694, 13.983], [5.414, 3.811, 13.987], [5.165, 0.021, 13.987], [7.455, 3.645, 15.67], [4.285, 1.873, 15.669], [1.029, 0.015, 15.669], [6.38, 1.839, 17.437], [3.199, 3.683, 17.425], [3.194, 0.006, 17.403], [1.071, -0.009, 19.22], [4.25, 1.852, 19.22], [7.454, 3.69, 19.198], [2.108, 1.842, 20.803], [5.365, 3.681, 20.814], [5.302, 0.006, 20.803], [6.369, 1.805, 22.427], [3.22, 3.684, 22.336], [3.18, 0.043, 22.422]]}, "structure_relaxed_in_r2scan": {"lattice_angstrom": [[6.377, 0.0, 0.0], [3.188, 5.523, 0.0], [-1.083, -2.685, 36.954]], "species": ["As", "As", "As", "Zr", "Zr", "N", "N", "Zr", "N", "Ga", "Ga", "Ga", "N", "N", "N", "N", "Ga", "Ga", "Ga", "Ga", "Ga", "N", "N", "N", "N", "Ga", "Ga", "Ga", "Ga", "N", "N", "N", "N", "Ga", "Ga", "Ga", "Ga", "N", "N", "N", "N", "Ga", "Ga", "Ga", "Ga", "N", "N", "N", "N", "Ga", "Ga", "Ga", "Ga", "N", "N", "N", "N", "Ga", "Ga", "Ga", "Ga", "N", "N", "N", "N", "Ga", "Ga", "Ga", "N", "N", "N", "N", "Zr", "Zr", "Zr", "As", "As", "As", "Zr", "Zr", "Zr", "As", "As", "As", "Zr", "Zr", "Zr", "As", "As", "As", "Zr", "Zr", "Zr"], "cartesian_positions_angstrom": [[5.347, 0.863, -12.935], [2.128, 2.602, -12.743], [5.31, 4.618, -12.739], [7.526, 4.448, -10.964], [4.359, 2.76, -10.941], [3.195, 4.207, -10.062], [4.716, 0.842, -10.04], [6.817, 0.807, -10.649], [6.383, 3.03, -10.053], [3.164, 3.788, -8.087], [4.748, 0.896, -8.081], [6.375, 3.559, -8.101], [6.387, 0.073, -7.425], [6.389, 5.428, -7.47], [4.723, 2.758, -7.484], [1.641, 2.767, -7.446], [1.693, 0.926, -8.222], [0.008, 0.029, -5.5], [1.611, 2.762, -5.511], [3.188, -0.026, -5.52], [4.765, 2.764, -5.514], [4.77, 0.925, -4.864], [6.374, 3.662, -4.866], [1.613, 0.923, -4.859], [3.192, 3.701, -4.858], [4.783, 0.92, -2.917], [6.377, 3.682, -2.917], [1.594, 0.92, -2.917], [3.188, 3.682, -2.917], [0.0, 0.0, -2.277], [1.594, 2.761, -2.277], [3.188, 0.0, -2.277], [4.783, 2.761, -2.277], [0.0, 0.0, -0.32], [1.594, 2.761, -0.32], [3.188, 0.0, -0.32], [4.783, 2.761, -0.32], [4.783, 0.92, 0.32], [6.377, 3.682, 0.32], [1.594, 0.92, 0.32], [3.188, 3.682, 0.32], [4.783, 0.92, 2.277], [6.377, 3.682, 2.277], [1.594, 0.92, 2.277], [3.188, 3.682, 2.277], [0.0, 0.0, 2.917], [1.594, 2.761, 2.917], [3.188, 0.0, 2.917], [4.783, 2.761, 2.917], [0.005, 0.001, 4.865], [1.6, 2.76, 4.866], [3.194, 0.0, 4.86], [4.79, 2.762, 4.866], [4.784, 0.919, 5.513], [6.384, 3.687, 5.512], [1.604, 0.917, 5.512], [3.194, 3.682, 5.498], [3.195, 3.679, 7.441], [1.608, 0.91, 7.461], [6.388, 3.69, 7.461], [4.78, 0.918, 7.462], [3.197, -0.001, 8.186], [1.605, 2.755, 8.074], [4.792, 2.765, 8.075], [6.379, -0.004, 8.077], [1.613, 2.748, 10.02], [4.801, 2.776, 10.021], [6.378, -0.008, 10.022], [3.199, 3.677, 10.646], [6.41, 3.527, 10.796], [1.46, 0.976, 10.801], [4.929, 1.02, 10.803], [3.208, 0.004, 10.383], [6.406, 1.833, 12.538], [3.158, 3.66, 12.813], [2.139, 1.748, 14.112], [5.366, 3.748, 14.074], [5.218, 0.039, 14.085], [7.432, 3.707, 15.721], [4.229, 1.857, 15.721], [1.045, -0.0, 15.721], [6.366, 1.848, 17.48], [3.177, 3.692, 17.494], [3.177, 0.003, 17.476], [1.047, 0.011, 19.245], [4.238, 1.854, 19.246], [7.433, 3.697, 19.225], [2.105, 1.846, 20.831], [5.324, 3.69, 20.82], [5.293, 0.016, 20.821], [6.354, 1.826, 22.436], [3.197, 3.699, 22.377], [3.166, 0.021, 22.443]]}}], "notes_on_the_results": {"notes": ["in cell 1 one or more of the contact's atoms have at least four N neighbours, as in their nitride, which the mixed layer's thickness can miss; the barrier is that of this reacted interface", "in cell 1 the two interfaces together hold much more N than the semiconductor's formula gives, as the search could add and remove atoms; a real contact with less N to draw on could have another barrier", "at electron barriers under 0.29 eV the Fermi level is inside r²SCAN's own conduction band, whose electrons may hold the barrier up", "the search could add or remove atoms at the chemical potentials given, as if from a reservoir, and the interface energy includes what that gained; had the two crystals been their only source, with pure elements left over, the same cells would give 1.68 J/m², or less if those elements reacted in turn"]}, "run_times": ["structure search with the learned potential PET-MAD (93 atoms): 401 s on 16 vCPUs (Intel Xeon).", "r²SCAN relaxation in our DFT code (93 atoms): 178 s on 16 vCPUs (Intel Xeon).", "r²SCAN single point in our DFT code (93 atoms): 645 s on 16 vCPUs (Intel Xeon)."]}